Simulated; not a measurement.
{"formula": "Ni3RhPt12", "space_group": "P4/mmm", "property": "relaxed structure and formation energy", "method": {"name": "r²SCAN", "program": "dft", "known_error": "On magnetic metals in our tests, it missed measured formation enthalpies by 0.08 eV per atom and volumes by 2% on average. Its competing phases and elements may have used any of our builds. Put on one zero, their energies agreed within 0.13 meV per atom in nine of ten, but about one magnetic run in fifty ended in another state."}, "notes": ["A learned potential took the relaxation's first steps, and DFT finished it. No distortion of lower symmetry was looked for, except any that an order of spins or orbitals brings, so the crystal may be unstable against one.", "The values with spin–orbit coupling rest on a further run, with no atom moved and the spins started along c. All the others leave it out.", "The hull is built from a list of measured and predicted phases of these elements, in the same method. Most of those were relaxed by a learned potential and then loosely by DFT, which in a few left the potential's cell as it was.", "In our tests the cohesive energies of 22 transition metals missed by 0.4 eV per atom on average, and a compound carries its elements' errors in proportion.", "The states at the Fermi level are averaged over about 0.1 eV.", "A label such as Ni1 counts that element's sites, in the structure's order.", "The formation energy is relative to ferromagnetic fcc Ni, fcc Rh and fcc Pt.", "Our list of phases has no other structure of this formula, so none was compared.", "The magnetic orders were compared without spin–orbit coupling, which is strong on Rh, and can change which is lowest.", "r²SCAN can give a metal moments that are too large, or that the real one lacks, and can choose the wrong order."], "values": {"formation_energy_eV_per_atom": -0.07, "energy_above_hull_meV_per_atom": 13, "cohesive_energy_eV_per_atom": 5.54, "band_gap_eV": 0.0, "states_at_fermi_level_per_eV_per_atom": 1.25, "unenhanced_sommerfeld_coefficient_mJ_per_K2_per_mol_of_atoms": 2.94, "density_g_per_cm3": 18.79, "volume_Å3_per_atom": 14.47, "magnetic_order": "ferromagnetic", "kind_of_order_is_decided_in_this_method": true, "net_moment_μB_per_formula_unit": 7.38, "formation_energy_with_spin_orbit_eV_per_atom": -0.063, "band_gap_with_spin_orbit_eV": 0.0, "states_at_fermi_level_with_spin_orbit_per_eV_per_atom": 1.3, "dimensions_of_bonding": 3, "is_polar": false, "nearest_neighbours_Å": {"Ni–Pt": 2.72, "Pt–Pt": 2.72, "Rh–Pt": 2.73}, "neighbours": {"Ni1 and Ni2": "12 Pt at 2.72 to 2.73 Å [cuboctahedron]", "Rh": "12 Pt (4 at 2.73 and 8 at 2.77 Å) [cuboctahedron]", "Pt1, Pt3 and Pt4": "8 Pt at 2.72 to 2.73 Å and 4 Ni at 2.72 to 2.73 Å [cuboctahedron]", "Pt2": "4 Rh at 2.73 Å and 8 Pt at 2.77 Å [cuboctahedron]", "Pt5": "2 Ni at 2.72 Å, 8 Pt (2 at 2.72, 4 at 2.73 and 2 at 2.77 Å) and 2 Rh at 2.77 Å [cuboctahedron]"}, "shortest_distances_of_other_pairs_Å": {"Ni–Ni": 3.84, "Rh–Rh": 3.87, "Ni–Rh": 3.9}, "lowest_mixture_of_other_formulas": [{"formula": "Ni2Pt7", "space_group": "P-31m", "share_of_atoms": 0.844, "formation_energy_eV_per_atom": -0.093, "structure_is_from": "Alexandria"}, {"formula": "RhPt2", "space_group": "Immm", "share_of_atoms": 0.094, "formation_energy_eV_per_atom": -0.028, "structure_is_from": "Alexandria"}, {"formula": "RhPt", "space_group": "I4_1/amd", "share_of_atoms": 0.062, "formation_energy_eV_per_atom": -0.029, "structure_is_from": "Alexandria"}], "energy_above_that_mixture_meV_per_atom": 13}, "structure": {"cell": {"a": 3.867, "c": 15.478}, "sites": [["Ni", "1a", 0, 0, 0], ["Ni", "2g", 0, 0, 0.2478], ["Rh", "1b", 0, 0, 0.5], ["Pt", "1c", 0.5, 0.5, 0], ["Pt", "1d", 0.5, 0.5, 0.5], ["Pt", "2h", 0.5, 0.5, 0.2476], ["Pt", "4i", 0, 0.5, 0.1237], ["Pt", "4i", 0, 0.5, 0.3716]], "relaxed_in": "r²SCAN", "before_relaxation": {"source": "a calculated one from the Alexandria database", "space_group": "P4/mmm", "cell": {"a": 3.895, "c": 15.645}, "sites": [["Ni", "1a", 0, 0, 0], ["Ni", "2g", 0, 0, 0.2478], ["Rh", "1b", 0, 0, 0.5], ["Pt", "1c", 0.5, 0.5, 0], ["Pt", "1d", 0.5, 0.5, 0.5], ["Pt", "2h", 0.5, 0.5, 0.2473], ["Pt", "4i", 0, 0.5, 0.1237], ["Pt", "4i", 0, 0.5, 0.3712]]}}, "run_times": {"relaxation_and_ground_state": ["The learned potential PET-OMat, first guess at the structure, which DFT may not use (16 atoms): 8 s on 4 vCPUs (Intel Xeon).", "r²SCAN single point, 6 runs (16 atoms): from 29 s (36 k-points, spin-polarised) to 67 s (200 k-points, spin-polarised, light settings) on 4 vCPUs (Intel Xeon), summing to 4.4 min.", "r²SCAN single point, 7 runs (spin-polarised): from 10 s (16 atoms, 256 k-points, light settings) to 6.0 min (64 atoms, 216 k-points) on 16 vCPUs (Intel Xeon), summing to 13 min.", "r²SCAN relaxation, 3 runs (spin-polarised): from 24 s (16 atoms, 196 k-points, 4 steps) to 2.7 min (64 atoms, 40 k-points, 5 steps) on 16 vCPUs (Intel Xeon), summing to 5.0 min.", "r²SCAN single point, with its SCF unconverged (16 atoms, 196 k-points, spin-polarised, light settings): 13 min on 4 vCPUs (Intel Xeon).", "r²SCAN single point, with its SCF unconverged (32 atoms, 128 k-points, spin-polarised, light settings): 6.8 min on 16 vCPUs (Intel Xeon).", "r²SCAN single point, 6 runs (spin-polarised): from 72 s to 10 min (both of those: 32 atoms, 100 k-points, light settings) on 16 vCPUs (Intel Xeon), summing to 23 min.", "r²SCAN single point, 2 runs (16 atoms, 196 k-points, spin-polarised, light settings): 2.9 to 3.8 min each on 4 vCPUs (Intel Xeon).", "r²SCAN single point, 2 runs (32 atoms, 128 k-points, spin-polarised, light settings): 15 to 18 min each on 32 vCPUs (Intel Xeon).", "r²SCAN relaxation, 2 runs (16 atoms, 196 k-points, spin-polarised, 5 steps): 98 s to 1.8 min each on 16 vCPUs (Intel Xeon).", "r²SCAN single point with band energies (16 atoms, 864 k-points, bands at 111 k-points, spin-polarised): 76 s on 16 vCPUs (Intel Xeon).", "r²SCAN single point with density of states (16 atoms, 98 k-points, 784-point k-mesh for the density of states, spin-polarised): 20 s on 16 vCPUs (Intel Xeon).", "r²SCAN+SOC single point with density of states (16 atoms, 98 k-points, 784-point k-mesh for the density of states): 2.1 min on 16 vCPUs (Intel Xeon).", "Together these used 34 vCPU-hours."]}}